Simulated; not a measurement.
{"material": "Pm-3n W(110) on Pm-3m NiAl(110)", "family": "joints between two conductors", "design": {"substrate": "NiAl", "film": "W Pm-3n", "fit": 1}, "method": "One abrupt interface between two stoichiometric slabs in vacuum, at 0 K, with the film strained to the substrate. Indices are on the axes of each space group's standard setting. Each crystal was relaxed beforehand in r²SCAN+rVV10 in VASP. The learned potential PET-MAD ranked its faces and endings, and with D3 chose the arrangement, and but for magnetic metals and some other magnets set the film's thinning and inner displacements and each slab's far face, which DFT holds as they are. r²SCAN+rVV10 in our DFT code (PAW, 480 eV, dipole correction) relaxed up to 6 Å on each side of the interface, and the same atoms of each slab alone, for up to three pairs of endings. The values are those of the pair with the highest work of separation less the cost of its two cuts, which is the potential's less what the bare slabs gain in DFT.", "check_against_measurements": {"summary": "The works were compared with published values for 30 pairs. The 6 pairs of solid elements, whose values rest on estimated surface energies, were 0.27 J/m² off (root mean square), but the 24 of a metal on a carbide, nitride or boride, mostly measured as liquid drops and then raised by 28% (the median by which the solid metals' calculated surface energies exceed their liquids' measured surface tensions), were 1.3 J/m² too high on average, and their differences hardly beat predicting none (1.15 against 1.26 J/m²). The work functions of 41 faces, nearly all of elements, were 0.31 eV off, and 0.11 eV too low on average. Works between other compounds, and the distance, are unchecked. About a fifth of the library was added after this comparison: most of its magnets, ordered alloys and semimetals, every crystal of over 24 atoms, and those with Pr, Nd or a noble gas.", "properties": {"work of separation": {"bar": "missed, with an error in a change of 1.18 J/m², against a bar of 0.45 and 1.44 for predicting no change", "least_change_taken_as_resolved": "1.45 J/m²"}, "contact potential": {"bar": "missed, with an error in a change of 0.41 eV, against a bar of 0.30 and 0.82 for predicting no change", "least_change_taken_as_resolved": "0.45 eV"}}}, "warnings": ["Nothing tests how far the two crystals would react in time, or whether this interface could be grown. Other faces, endings or oxygen contents can give very different values."], "caution": "Some of these results are doubtful; see the notes after them.", "substrate": {"formula": "NiAl", "space_group": "Pm-3m", "lattice_lengths_A": [2.857, 2.857, 2.857], "face": "(110)", "cells_in_the_ending": 1, "outer_planes_before_relaxing": "NiAl, NiAl at 2.0 Å", "on_the_relaxed_bare_face": "each element's outermost atom lies at a depth of 0.0 Å for Al and 0.2 Å for Ni", "bare_work_function_eV": 4.92}, "film": {"formula": "W", "space_group": "Pm-3n", "lattice_lengths_A": [5.037, 5.037, 5.037], "face": "(110)", "cells_in_the_ending": 1, "outer_planes_before_relaxing": "W₂, W₂ at 0.9 Å, W₂ at 1.8 Å, W₂ at 2.7 Å", "note": "The lattice lengths are the unstrained crystal's, and the bare levels the strained film's.", "bare_work_function_eV": 4.71}, "fit": "1 cell of W(110) on 3 of NiAl(110), with [001] along [1-11], in 34.6 Å² and 68 atoms; the film is strained by −1.8% and −1.8% in the plane and +1.6% along its normal", "values": {"work_of_separation_J_per_m2": 4.24, "shortest_distance_across_A": 2.42, "contact_potential_eV": -0.21}, "standard_errors": {}, "definitions": {"work_of_separation_J_per_m2": "The energy to part the interface into two relaxed slabs, with the film still strained.", "shortest_distance_across_A": "The shortest distance between an atom of the substrate and one of the film.", "contact_potential_eV": "The film's work function less the substrate's, on the bare faces that join."}, "search": ["the learned potential PET-MAD, with D3's dispersion, relaxed 32 placings of 2 pairs of endings, and has a work of separation of 4.35 J/m² for this one", "NiAl ends, before relaxing and in one cell of its face, in NiAl, NiAl at 2.0 Å", "W ends, before relaxing and in one cell of its face, in W₂, W₂ at 0.9 Å, W₂ at 1.8 Å, W₂ at 2.7 Å"], "other_endings": ["in the same DFT with W ending in W, W₂ at 0.9 Å, W₂ at 1.8 Å, W₂ at 2.7 Å (the cut goes through a plane of W₂, and leaves it partly filled, with W), which ranks 0.17 J/m² behind: contact potential −0.83 eV and work of separation 4.30 J/m², with a bare work function of 4.09 eV for W and W–Ni nearest across (its joined cell's furthest atom, of Ni, moved 2.00 Å; less sure, for a rearranged joined cell and the start of a reaction or of mixing)"], "bonding": "shortest distance across 2.42 Å (W–Ni, the film's atom first); contacts within 1.17 times their covalent radii and 0.7 Å of both atoms' shortest: W–Ni 23.1 per nm² at 2.42–2.88 Å, W–Al 17.3 per nm² at 2.55–3.09 Å", "structure": {"cell_A": [[2.857, 4.041, 0.0], [-5.714, 4.041, 0.0], [0.0, 0.0, 38.4]], "symbols": "Ni Al Ni Al Ni Al Ni Al Ni Al Ni Al Ni Al Ni Al Ni Al Ni Al Ni Al Ni Al Ni Al Ni Al Ni Al Ni Al Ni Al Ni Al W W W W W W W W W W W W W W W W W W W W W W W W W W W W W W W W", "substrate_atoms": 36, "positions_from_the_learned_potential_A": [[-2.86, 6.06, 6.72], [-1.43, 4.04, 6.58], [-2.86, 4.04, 8.7], [-1.43, 6.06, 8.64], [-2.86, 6.06, 10.67], [-1.43, 4.04, 10.67], [-2.87, 4.02, 12.67], [-1.45, 6.05, 12.68], [-2.93, 6.0, 14.7], [-1.41, 4.05, 14.63], [-2.83, 3.94, 16.55], [-1.56, 6.2, 16.66], [0.0, 2.02, 6.72], [-4.29, 4.04, 6.58], [2.86, 4.04, 8.7], [1.43, 2.02, 8.64], [0.0, 2.02, 10.67], [-4.29, 4.04, 10.67], [2.84, 4.04, 12.71], [-4.28, 6.06, 12.66], [0.1, 2.06, 14.67], [-4.34, 4.02, 14.68], [2.11, 4.11, 17.8], [-4.29, 5.86, 17.02], [-2.86, 2.02, 6.72], [1.43, 4.04, 6.58], [-0.0, 4.04, 8.7], [-1.43, 2.02, 8.64], [0.0, 6.06, 10.67], [1.43, 4.04, 10.67], [0.03, 4.06, 12.68], [-1.42, 2.03, 12.69], [-0.03, 6.07, 14.68], [1.48, 4.04, 14.8], [-0.09, 4.16, 16.66], [-1.27, 2.07, 16.55], [2.02, 3.28, 31.82], [0.59, 1.26, 31.82], [-3.65, 2.73, 31.13], [-0.89, 3.81, 31.13], [-2.96, 5.28, 30.3], [-1.59, 1.27, 30.3], [-5.1, 3.76, 29.31], [0.55, 2.79, 29.31], [-0.84, 5.29, 28.42], [-2.28, 3.27, 28.42], [-0.85, 0.75, 27.53], [-3.7, 5.8, 27.53], [-0.13, 3.27, 26.62], [-4.42, 3.27, 26.62], [-2.28, 1.76, 25.72], [-2.26, 4.79, 25.72], [2.01, 3.27, 24.81], [0.58, 1.25, 24.81], [-3.7, 2.77, 23.9], [-0.85, 3.78, 23.9], [-2.99, 5.31, 23.0], [-1.56, 1.25, 23.03], [-5.1, 3.78, 22.07], [0.56, 2.78, 22.07], [-0.85, 5.29, 21.21], [-2.27, 3.27, 21.24], [-0.92, 0.76, 20.38], [-3.65, 5.84, 20.32], [-0.03, 3.04, 19.16], [-4.54, 3.48, 19.19], [0.27, 5.84, 18.73], [-2.05, 4.61, 18.76]], "relaxed_positions_A": [[-2.86, 6.06, 6.72], [-1.43, 4.04, 6.58], [-2.86, 4.04, 8.7], [-1.43, 6.06, 8.64], [-2.86, 6.06, 10.67], [-1.43, 4.04, 10.67], [-2.87, 4.05, 12.7], [-1.45, 6.08, 12.7], [-2.94, 6.03, 14.73], [-1.41, 4.08, 14.68], [-2.86, 3.97, 16.59], [-1.57, 6.22, 16.71], [0.0, 2.02, 6.72], [-4.29, 4.04, 6.58], [2.86, 4.04, 8.7], [1.43, 2.02, 8.64], [0.0, 2.02, 10.67], [-4.29, 4.04, 10.67], [2.84, 4.06, 12.73], [-4.29, 6.08, 12.67], [0.08, 2.11, 14.69], [-4.35, 4.05, 14.72], [2.22, 4.12, 17.83], [-4.3, 5.89, 17.08], [-2.86, 2.02, 6.72], [1.43, 4.04, 6.58], [-0.0, 4.04, 8.7], [-1.43, 2.02, 8.64], [0.0, 6.06, 10.67], [1.43, 4.04, 10.67], [0.03, 4.08, 12.73], [-1.42, 2.05, 12.71], [-0.03, 6.1, 14.72], [1.48, 4.08, 14.85], [-0.06, 4.18, 16.74], [-1.27, 2.11, 16.6], [2.03, 3.21, 31.93], [0.6, 1.19, 31.93], [-3.64, 2.66, 31.24], [-0.88, 3.74, 31.24], [-2.95, 5.21, 30.41], [-1.57, 1.21, 30.41], [-5.08, 3.69, 29.42], [0.57, 2.72, 29.42], [-0.83, 5.22, 28.54], [-2.26, 3.2, 28.53], [-0.83, 0.68, 27.64], [-3.69, 5.73, 27.64], [-0.12, 3.21, 26.74], [-4.41, 3.21, 26.73], [-2.27, 1.69, 25.84], [-2.25, 4.72, 25.83], [2.03, 3.2, 24.92], [0.59, 1.18, 24.93], [-3.68, 2.7, 24.01], [-0.84, 3.71, 24.01], [-2.98, 5.23, 23.11], [-1.54, 1.18, 23.12], [-5.09, 3.7, 22.15], [0.57, 2.7, 22.16], [-0.82, 5.22, 21.29], [-2.25, 3.2, 21.31], [-0.88, 0.68, 20.44], [-3.65, 5.73, 20.42], [-0.0, 3.04, 19.26], [-4.53, 3.36, 19.3], [0.33, 5.79, 18.78], [-2.04, 4.56, 18.79]], "largest_force_eV_per_A": 0.062}, "notes_on_the_results": {"warnings": ["The joined cell has rearranged, moving an atom of Ni in NiAl by 1.3 Å, and another search could end elsewhere."]}, "run_times": ["structure search with the learned potential PET-MAD and D3 (68 atoms): 146 s on 16 vCPUs (Intel Xeon).", "r²SCAN+rVV10 relaxation of a slab in our DFT code, 5 runs (32 to 68 atoms): 32 to 213 s each on 16 vCPUs (Intel Xeon).", "r²SCAN+rVV10 single point of a slab in our DFT code, 5 runs (32 to 68 atoms): 35 to 325 s each on 16 vCPUs (Intel Xeon)."]}